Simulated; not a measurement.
{"formula": "C8H11N7O5", "space_group": "P-1", "property": "relaxed structure and formation energy", "method": {"name": "r²SCAN+rVV10", "program": "dft", "known_error": "On molecular and organic crystals with hydrogen in our tests, none with a Hubbard U, it put 14 formation energies 0.1 eV per atom below their measured enthalpies, and made volumes 5% too small, on average. Its competing phases and elements may have used any of our builds. Put on one zero, their energies agreed within 0.13 meV per atom in nine of ten, but about one magnetic run in fifty ended in another state."}, "notes": ["The hull is built from a list of measured and predicted phases of these elements, in the same method. Most of those were relaxed by a learned potential and then loosely by DFT, which in a few left the potential's cell as it was.", "The formation energy leaves out zero-point energy, which matters with so much hydrogen.", "The cohesive energy is relative to free atoms, and not to free molecules.", "An organic compound can lie far above the hull and still keep, since its bonds change only over high barriers.", "The groups are judged by their atoms' distances, and leave out bonds to metals.", "A label such as C1 counts that element's sites, in the structure's order.", "The formation energy is relative to graphite, H₂ molecules, O₂ molecules and N₂ molecules.", "Our list of phases has no other structure of this formula, so none was compared.", "In a crystal of molecules, the gap in r²SCAN+rVV10 was typically 35 to 45% narrower than by G₀W₀ in our tests."], "structure": {"cell": {"a": 6.444, "b": 9.093, "c": 10.234, "alpha": 94.89, "beta": 96.14, "gamma": 107.74}, "sites": [["C", "2i", 0.0154, 0.3337, 0.2792], ["C", "2i", 0.0557, 0.7851, 0.9253], ["C", "2i", 0.1282, 0.8114, 0.7212], ["C", "2i", 0.1543, 0.9212, 0.3438], ["C", "2i", 0.2235, 0.477, 0.1091], ["C", "2i", 0.3079, 0.0423, 0.8946], ["C", "2i", 0.3651, 0.1314, 0.4228], ["C", "2i", 0.4546, 0.4774, 0.1596], ["H", "2i", 0.0563, 0.8096, 0.0304], ["H", "2i", 0.0916, 0.4266, 0.3587], ["H", "2i", 0.1969, 0.8716, 0.6418], ["H", "2i", 0.1971, 0.4654, 0.0013], ["H", "2i", 0.1996, 0.5851, 0.1482], ["H", "2i", 0.238, 0.1221, 0.8465], ["H", "2i", 0.3117, 0.0643, 1.0009], ["H", "2i", 0.4734, 0.0597, 0.8701], ["H", "2i", 0.4316, 0.4204, 0.8717], ["H", "2i", 0.4671, 0.2696, 0.1735], ["H", "2i", 0.4803, 0.4904, 0.2679], ["O", "2i", 0.0389, 0.2959, 0.5718], ["O", "2i", 0.0508, 0.3036, 0.7852], ["O", "2i", 0.3902, 0.6233, 0.5293], ["O", "2i", 0.4978, 0.3423, 0.1072], ["O", "2i", 0.5165, 0.2427, 0.6335], ["N", "2i", 0.0111, 0.7634, 0.3286], ["N", "2i", 0.0577, 0.3475, 0.1511], ["N", "2i", 0.1708, 0.8827, 0.8494], ["N", "2i", 0.2177, 0.9928, 0.2386], ["N", "2i", 0.2417, 1.0016, 0.4619], ["N", "2i", 0.3568, 0.1322, 0.2911], ["N", "2i", 0.506, 0.26, 0.5153]], "relaxed_in": "r²SCAN+rVV10", "before_relaxation": {"source": "a measured one from the Crystallography Open Database", "space_group": "P-1", "cell": {"a": 6.782, "b": 9.552, "c": 10.388, "alpha": 94.88, "beta": 96.97, "gamma": 110.45}, "sites": [["C", "2i", 0.029, 0.3272, 0.2888], ["C", "2i", 0.0489, 0.7899, 0.9115], ["C", "2i", 0.113, 0.8116, 0.7115], ["C", "2i", 0.1613, 0.9138, 0.333], ["C", "2i", 0.2294, 0.4673, 0.1203], ["C", "2i", 0.3042, 0.0395, 0.8826], ["C", "2i", 0.3597, 0.1197, 0.4163], ["C", "2i", 0.4507, 0.4702, 0.1643], ["H", "2i", 0.0512, 0.8114, 0.0008], ["H", "2i", 0.0903, 0.4014, 0.3609], ["H", "2i", 0.1689, 0.8518, 0.6396], ["H", "2i", 0.2033, 0.4598, 0.0256], ["H", "2i", 0.2183, 0.5608, 0.1565], ["H", "2i", 0.2532, 0.1065, 0.8368], ["H", "2i", 0.3087, 0.0627, 0.975], ["H", "2i", 0.4448, 0.0517, 0.8655], ["H", "2i", 0.4461, 0.4408, 0.8601], ["H", "2i", 0.4562, 0.2771, 0.1584], ["H", "2i", 0.4761, 0.4767, 0.2589], ["O", "2i", 0.0298, 0.3027, 0.5916], ["O", "2i", 0.0396, 0.3062, 0.7989], ["O", "2i", 0.4089, 0.6367, 0.5285], ["O", "2i", 0.4796, 0.3403, 0.1079], ["O", "2i", 0.4948, 0.2329, 0.6271], ["N", "2i", 0.0201, 0.7578, 0.3136], ["N", "2i", 0.0671, 0.3395, 0.1624], ["N", "2i", 0.1608, 0.8837, 0.838], ["N", "2i", 0.22, 0.9852, 0.2321], ["N", "2i", 0.2423, 0.9905, 0.4519], ["N", "2i", 0.3544, 0.1248, 0.2885], ["N", "2i", 0.4902, 0.2483, 0.5117]]}}, "values": {"formation_energy_eV_per_atom": -0.143, "energy_above_hull_meV_per_atom": 433, "cohesive_energy_eV_per_atom": 4.5, "band_gap_eV": 2.39, "gap_is_direct": true, "least_direct_gap_eV": 2.39, "density_g_per_cm3": 1.68, "volume_Å3_per_atom": 9.09, "magnetic_order": "none", "covalent_groups_of_non_metals_per_formula_unit": {"C6H11N2O": 1, "C2N5O4": 1}, "dimensions_of_bonding": 0, "is_polar": false, "nearest_neighbours_Å": {"H–O": 0.98, "C–H": 1.08, "O–N": 1.22, "C–N": 1.33, "N–N": 1.34}, "neighbours": {"C1 and C3": "1 H at 1.08 Å, 1 C at 1.36 Å and 1 N at 1.37 to 1.38 Å (C–C–N 107°)", "C2": "1 H at 1.08 Å and 2 N at 1.33 Å (N–C–N 108°)", "C4 and C7": "3 N at 1.33 to 1.44 Å", "C5": "2 H at 1.09 Å (109° apart), 1 N at 1.46 Å and 1 C at 1.52 Å (N–C–C 111°)", "C6": "3 H at 1.09 Å and 1 N at 1.46 Å", "C8": "2 H at 1.09 Å (108° apart), 1 O at 1.41 Å and 1 C at 1.52 Å (O–C–C 112°)", "H1, H2, H3, H4, H5, H6, H7, H8, H9 and H11": "1 C at 1.08 to 1.09 Å", "H10": "1 O at 0.98 Å, facing 1 N at 1.85 Å (O–H···N 170°)", "O1, O2, O3 and O5": "1 N at 1.22 to 1.23 Å", "O4": "1 H at 0.98 Å and 1 C at 1.41 Å", "N1 and N7": "2 O at 1.22 to 1.23 Å (125° apart) and 1 C at 1.44 Å", "N2 and N3": "3 C at 1.33 to 1.46 Å", "N4 and N6": "1 N at 1.34 Å and 1 C at 1.34 Å (N–N–C 104 to 105°)", "N5": "2 C at 1.33 Å (99° apart)"}, "lowest_mixture_of_other_formulas": [{"formula": "NH4CH2O2N", "space_group": "Ibam", "share_of_atoms": 0.355, "formation_energy_eV_per_atom": -0.731, "structure_is_from": "the Materials Project"}, {"formula": "NH4HCO3", "space_group": "Pccn", "share_of_atoms": 0.323, "formation_energy_eV_per_atom": -0.965, "structure_is_from": "the Materials Project"}, {"formula": "C", "share_of_atoms": 0.194}, {"formula": "N2", "space_group": "P4_2/mnm", "share_of_atoms": 0.129, "formation_energy_eV_per_atom": -0.047, "structure_is_from": "the Materials Project"}], "energy_above_that_mixture_meV_per_atom": 433}, "measured": ["Measured at 293 K: a = 6.782 Å, b = 9.552 Å, c = 10.388 Å, α = 94.88°, β = 96.97° and γ = 110.45° (Yang et al., RSC Adv., 2017; COD 7228619). The relaxed volume is 9.1% smaller. In the measured cell, the relaxed fractional coordinates put every atom but H within 0.24 Å of its measured place, and every H within 0.32 Å. A measured place of H is often rough, above all where it was found with X-rays, which hardly see H and put it too near the atom that it is bonded to."], "notes_on_the_results": {"notes": ["DFT reaches this structure both by itself and after a learned potential has taken the relaxation's first steps. No distortion of lower symmetry was looked for, except any that an order of spins or orbitals brings, so the crystal may be unstable against one.", "Its volume ends 9% smaller than in the measured structure from which it began. The calculation leaves out thermal and zero-point expansion.", "The strongest bonds, judged by their lengths, form separate C₆H₁₁ON₂ and C₂O₄N₅ groups, and the shortest contact between those is H–N at 1.85 Å. Between atoms other than H it is O–N at 2.82 Å.", "No moments survive from a start with parallel spins.", "The band gap is direct, at the zone-boundary point k = (0.5, −0.5, 0). The conduction bands are as low at the zone-boundary point k = (−0.5, 0.5, 0.5), to within 0.01 eV. Here k is in the reciprocal axes of the conventional cell."]}, "run_times": {"relaxation_and_ground_state": ["The learned potential PET-MAD, first guess at the structure, which DFT may not use (62 atoms): 75 s on 4 vCPUs (AMD EPYC).", "r²SCAN+rVV10 single point, 2 runs (62 atoms, 18 k-points, spin-polarised): 15 to 27 s each on 16 vCPUs (Intel Xeon).", "r²SCAN+rVV10 relaxation, 5 runs (62 atoms): from 5 s (12 k-points, 2 steps) to 41 s (12 k-points, 12 steps) on 16 vCPUs, summing to 92 s.", "r²SCAN+rVV10 single point with band energies, 2 runs (62 atoms, 24 k-points): 10 s (bands at 30 k-points) and 27 s (bands at 53 k-points) on 16 vCPUs.", "Together these used 51 vCPU-minutes."]}}